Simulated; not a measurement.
{"formula": "ZnPdRh2O6", "space_group": "Cmmm", "property": "electric field gradients and quadrupole couplings", "method": {"name": "r²SCAN", "program": "dft", "known_error": "In our tests on 74 crystals, none a known magnet or with a U, 83 quadrupole couplings lay typically 10% from the measured ones, but small ones can be far off, and in four salts with nearly degenerate d orbitals Fe's Mössbauer splittings were mostly 1.6 to 3 times too large."}, "notes": ["The gradients are for atoms at rest. Vzz is the tensor's principal value of largest size. A coupling is the size of eQVzz/h, for the isotope's tabulated quadrupole moment Q (Stone, IAEA, INDC(NDS)-0833, 2021). A site's number counts its element's sites in the structure's order.", "The gradients are those of the magnetic state, whose order, uneven filling of the orbitals or slight distortion can give a site a gradient or an asymmetry that the structure's symmetry forbids. Where it makes a site's atoms differ, the largest is given. An NQR line leaves out the hyperfine field of that order, which would split it.", "The remaining notes are on the crystal's structure and ground state.", "Without a U, r²SCAN can turn an insulating oxide or halide with moments into a metal.", "r²SCAN can give a metal moments that are too large, or that the real one lacks, and can choose the wrong order."], "caution": "Some of these results are doubtful; see the notes after them.", "structure": {"cell": {"a": 7.139, "b": 9.954, "c": 3.087}, "sites": [["Zn", "2a", 0, 0, 0], ["Pd", "2b", 0.5, 0, 0], ["Rh", "4f", 0.25, 0.25, 0.5], ["O", "4j", 0, 0.1491, 0.5], ["O", "8p", 0.1972, 0.3666, 0]], "relaxed_in": "r²SCAN", "starting_structure": "a calculated one from the Open Quantum Materials Database"}, "values": {"sites": {"Zn": {"Vzz_1e21_V_per_m2": 8.32, "asymmetry": 0.12, "Vzz_axis": "along a", "isotope": "67Zn", "quadrupole_coupling_size_MHz": 24.5, "highest_NQR_line_MHz": 7.34}, "Pd": {"Vzz_1e21_V_per_m2": null}, "Rh": {"Vzz_1e21_V_per_m2": 8.0, "asymmetry": 0.82}, "O1": {"Vzz_1e21_V_per_m2": -6.24, "asymmetry": 0.62, "isotope": "17O", "quadrupole_coupling_size_MHz": 3.86, "highest_NQR_line_MHz": 1.09}, "O2": {"Vzz_1e21_V_per_m2": -6.99, "asymmetry": 0.21, "isotope": "17O", "quadrupole_coupling_size_MHz": 4.33, "highest_NQR_line_MHz": 1.29}}}, "ground_state": {"method": "r²SCAN", "program": "dft", "energy_above_hull_meV_per_atom": 72, "magnetic_order": "ferromagnetic"}, "notes_on_the_results": {"notes": ["In 10²¹ V/m², Vzz comes out as +6.23 (asymmetry 0.49) at Pd. That isn't given as a value, since it's what is left of large parts that cancel, on which our codes have disagreed.", "At Rh, O1 and O2, a coarser mesh of k-points may change the gradient by up to a quarter, or by 0.04 × 10²¹ V/m² where it is small.", "Where the asymmetry is near 1, Vzz's sign and axis say little.", "The remaining notes are on the crystal's structure and ground state.", "The ground state leaves out spin–orbit coupling, which is strong on Rh, and can change or remove the moments, and with them the order and any gap."]}, "run_times": {"this_property": ["r²SCAN single point with electric field gradients, 2 runs (10 atoms, spin-polarised): 41 s (1,782 k-points) and 78 s (3,510 k-points) on 16 vCPUs (AMD EPYC)."]}}